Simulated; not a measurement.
{"formula": "ScAl2F9", "space_group": "P-3m1", "property": "relaxed structure and formation energy", "method": {"name": "r²SCAN", "program": "dft", "known_error": "On oxides and halides in our tests, it missed measured formation enthalpies by 0.07 eV per atom and volumes by 1% on average. Its competing phases and elements may have used any of our builds. Put on one zero, their energies agreed within 0.13 meV per atom in nine of ten, but about one magnetic run in fifty ended in another state."}, "notes": ["The hull is built from a list of measured and predicted phases of these elements, in the same method. Most of those were relaxed by a learned potential and then loosely by DFT, which in a few left the potential's cell as it was.", "In our tests the cohesive energies of 22 transition metals missed by 0.4 eV per atom on average, and a compound carries its elements' errors in proportion.", "A label such as F1 counts that element's sites, in the structure's order.", "The formation energy is relative to hcp Sc (ferromagnetic in r²SCAN, unlike the real metal; the moments lower that metal by about 40 meV per Sc atom), fcc Al and F₂ molecules.", "Our list of phases has no other structure of this formula, so none was compared.", "The gap of a halide in r²SCAN is typically 25 to 35% too narrow, by our tests."], "caution": "Some of these results are doubtful; see the notes after them.", "structure": {"cell": {"a": 5.269, "c": 6.531}, "sites": [["Sc", "1a", 0, 0, 0], ["Al", "2d", "1/3", "2/3", 0.3471], ["F", "3f", 0.5, 0, 0.5], ["F", "6i", 0.1749, 0.8251, 0.1843]], "relaxed_in": "r²SCAN", "before_relaxation": {"source": "a calculated one, made by putting other elements into a structure from the Materials Project or the Crystallography Open Database and relaxing it with the learned potential PET-OMat", "space_group": "P-3m1", "cell": {"a": 5.324, "c": 6.618}, "sites": [["Sc", "1a", 0, 0, 0], ["Al", "2d", "1/3", "2/3", 0.3466], ["F", "3f", 0.5, 0, 0.5], ["F", "6i", 0.1746, 0.8254, 0.184]]}}, "values": {"formation_energy_eV_per_atom": -3.987, "energy_above_hull_meV_per_atom": 15, "cohesive_energy_eV_per_atom": 5.58, "band_gap_eV": 7.45, "gap_is_direct": false, "least_direct_gap_eV": 7.47, "density_g_per_cm3": 2.85, "volume_Å3_per_atom": 13.09, "magnetic_order": "none", "dimensions_of_bonding": 3, "is_polar": false, "nearest_neighbours_Å": {"Al–F": 1.79, "Sc–F": 2.0}, "neighbours": {"Sc": "6 F at 2.00 Å [ScF₆ octahedron]", "Al": "6 F (3 at 1.79 and 3 at 1.82 Å) [AlF₆ octahedron]", "F1": "2 Al at 1.82 Å (180° apart)", "F2": "1 Al at 1.79 Å and 1 Sc at 2.00 Å (Al–F–Sc 179°)"}, "shortest_distances_of_other_pairs_Å": {"Al–Al": 3.64, "Sc–Al": 3.79}, "lowest_mixture_of_other_formulas": [{"formula": "ScAlF6", "space_group": "R-3", "share_of_atoms": 0.667, "formation_energy_eV_per_atom": -4.068, "structure_is_from": "Alexandria"}, {"formula": "AlF3", "space_group": "R-3c", "share_of_atoms": 0.333, "formation_energy_eV_per_atom": -3.87, "structure_is_from": "the Materials Project"}], "energy_above_that_mixture_meV_per_atom": 15}, "notes_on_the_results": {"notes": ["A learned potential took the relaxation's first steps, and DFT finished it. Its relaxation looked for no distortion of lower symmetry, except any that an order of spins or orbitals brings. A separate calculation of its harmonic phonons, in the same method, gave an imaginary mode. That may mean that the crystal would distort at 0 K. These values are for the structure as given.", "Through its 6 F, Sc shares corners with 6 Al. Through its 6 F, Al shares corners with 3 Sc and 3 Al (Al–F–Al 180°).", "No moments survive from a start with parallel spins.", "The band gap is indirect, from A to L. The least direct gap lies at M."]}, "run_times": {"relaxation_and_ground_state": ["The learned potential PET-MAD, first guess at the structure, which DFT may not use (12 atoms): 10 s on 4 vCPUs (Intel Xeon).", "r²SCAN single point, 2 runs (12 atoms): 5 s (72 k-points, spin-polarised) and 6 s (288 k-points) on 4 vCPUs (AMD EPYC).", "r²SCAN relaxation (12 atoms, 72 k-points, 6 steps): 11 s on 4 vCPUs (AMD EPYC).", "r²SCAN single point with band energies, 2 runs (12 atoms, 72 k-points): 5 s (bands at 53 k-points) and 6 s (bands at 78 k-points) on 4 vCPUs (AMD EPYC).", "Together these used 2.9 vCPU-minutes."]}}